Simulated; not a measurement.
{"formula": "Ag2GeS3", "space_group": "Cmc2_1", "property": "relaxed structure and ground state", "method": {"name": "optB86b-vdW", "program": "VASP 6.6.1", "in_general": "The crystal is relaxed with density functional theory in VASP, a plane-wave PAW code, using optB86b-vdW, a nonlocal van der Waals functional, with spin. DFT starts from a learned potential's guess (PET-MAD or PET-OMat) where that lies near the starting structure, and from the starting structure too where the guess goes far. A few collinear magnetic orders are tried wherever a moment survives, and the relaxation keeps the starting symmetry unless such an order lowers it. All this is at 0 K, for perfectly ordered crystals, without zero-point energy, spin–orbit coupling or a Hubbard U. VASP gives the energies, forces and stresses, and our own optimiser moves the atoms and the cell, with the stress corrected for the finite cutoff."}, "values": {"volume_Å3_per_atom": 22.26, "density_g_per_cm3": 4.78, "formation_energy_eV_per_atom": -0.218, "band_gap_eV": 0.38, "least_direct_gap_eV": 0.58, "magnetic_order": "none"}, "structure": {"cell": {"a": 11.715, "b": 7.018, "c": 6.498}, "sites": [["Ag", "8b", 0.1524, 0.1469, 0], ["Ge", "4a", 0, 0.3395, 0.4657], ["S", "4a", 0, 0.3569, 0.8296], ["S", "8b", 0.1596, 0.1933, 0.383]], "relaxed_in": "optB86b-vdW", "starting_structure": "a calculated one from the Materials Project", "before_relaxation": {"space_group": "Cmc2_1", "cell": {"a": 11.824, "b": 7.03, "c": 6.446}, "sites": [["Ag", "8b", 0.1554, 0.1498, 0], ["Ge", "4a", 0, 0.3392, 0.4721], ["S", "4a", 0, 0.3598, 0.8358], ["S", "8b", 0.1563, 0.1938, 0.3896]]}}, "notes_on_the_results": {"notes": ["Relaxed Ag₂GeS₃: space group Cmc2_1, 12 atoms in the primitive cell, 22.26 Å³ per atom, 4.78 g/cm³", "Neighbours: Ag has 4 S (2 at 2.51, 1 at 2.57 and 1 at 2.59 Å) [AgS₄ tetrahedron, angles 102 to 116°]. Ge has 4 S (2 at 2.20, 1 at 2.31 and 1 at 2.37 Å) [GeS₄ tetrahedron, angles 106 to 116°]. S1 has 2 Ge at 2.31 and 2.37 Å and 2 Ag at 2.57 Å. S2 has 1 Ge at 2.20 Å and 3 Ag (2 at 2.51 and 1 at 2.59 Å). The shortest Ag–Ag distance is 3.57 Å, Ag–Ge 3.76 Å and Ge–Ge 3.95 Å.", "Formation energy: −0.218 eV per atom, from fcc Ag (space group Fm-3m), Ge (space group Fd-3m) and orthorhombic S₈ (space group Fddd).", "Magnetism: no moments survive from a start with parallel spins.", "Band gap (optB86b-vdW): 0.38 eV, indirect, from a point near k = (1, 0.17, 0) to Γ. The least direct gap is 0.58 eV, at Γ. Here k is in the reciprocal axes of the conventional cell."]}, "run_times": {"this_calculation": ["VASP, optB86b-vdW single point, 3 runs (12 atoms): from 96 s (3×3×3 k-mesh, spin-polarised, light settings) to 3.0 min (128 k-points) on 16 vCPUs (AMD EPYC), summing to 6.5 min.", "The learned potential PET-OMat, finite-difference Hessian to precondition DFT's relaxation (12 atoms): 11 s on 4 vCPUs (AMD EPYC).", "VASP, optB86b-vdW relaxation (12 atoms, 36 k-points, 4 steps): 4.9 min on 16 vCPUs (AMD EPYC).", "VASP, optB86b-vdW single point with band energies (12 atoms, 96 k-points, bands at 107 k-points): 5.1 min on 16 vCPUs (AMD EPYC).", "Together these used 4.4 vCPU-hours."]}}